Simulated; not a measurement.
{"formula": "RuO2", "space_group": "P4_2/mnm", "property": "dilute substitutional solute", "of": {"solute": "Ba", "on_the_site_of": "Ru"}, "method": {"name": "r²SCAN supercell, relaxed in a fixed cell and corrected for its strain", "program": "dft", "known_error": "In pure non-magnetic metals, plain r²SCAN missed 22 measured heats of solution by 0.13 eV on average and up to 0.5, 32 changes of volume by 0.6 Å³ and up to 3.8, with transition metals' the worst, and 18 bindings with a vacancy by 0.07 eV and up to 0.2, and all three heats at saturation were 0.3 to 0.7 eV too high; no compound was checked; no magnet was checked in this functional."}, "notes": ["One atom of Ba took the place of one of Ru in an antiferromagnetic supercell of 72 atoms that repeats every 9.3 Å, and the atoms were relaxed in the fixed cell.", "No site between the atoms was calculated. Each relaxation kept its starting symmetry, so a lower form with less would have been missed. Zero-point motion and the entropy of vibrations are left out.", "The remaining notes are on the crystal's structure and ground state.", "Without a U, r²SCAN can turn an insulating oxide or halide with moments into a metal.", "r²SCAN can give a metal moments that are too large, or that the real one lacks, and can choose the wrong order."], "caution": "Some of these results are doubtful; see the notes after them.", "structure": {"cell": {"a": 4.497, "c": 3.111}, "sites": [["Ru", "2a", 0, 0, 0], ["O", "4f", 0.3045, 0.3045, 0]], "relaxed_in": "r²SCAN", "starting_structure": "a measured one from the Crystallography Open Database"}, "values": {"replaces": "Ru", "heat_of_solution_from_its_element_eV": -1.82, "chemical_potential_of_the_replaced_atom_for_that_heat_from_its_element_eV": -1.38, "heat_of_solution_at_saturation_eV": 3.86, "change_of_volume_Å3_per_solute_atom": 20.4}, "ground_state": {"method": "r²SCAN", "program": "dft", "energy_above_hull_meV_per_atom": 0, "magnetic_order": "antiferromagnetic"}, "notes_on_the_results": {"notes": ["Its heat of solution on Ru is −1.82 eV, counted from bcc Ba (space group Im-3m), so dissolving it gives off heat. That is for the growth of the host that favours the solute most, with a chemical potential, counted from the element at 0 K, of −1.38 eV for Ru, in equilibrium with O₂ gas at 1000 K and 1 bar. At saturation the heat on Ru is 3.86 eV, with chemical potentials, counted from the elements at 0 K, of −5.68 eV for Ba and −1.38 eV for Ru, in equilibrium with solid Ba₂Ru₇O₁₈ from the Materials Project. The higher that is, the less dissolves there. The other elements' sites weren't calculated, and may be cheaper.", "Relaxing moves the nearest atoms: 6 O by 0.40 Å outwards on average. By the cell's stress and the host's bulk modulus, each atom of Ba would swell the crystal by 20.4 Å³, or 194% of a mean atom's volume. For the fixed cell's strain, 0.30 eV has been taken off its energy there. For so large a misfit, larger cells changed the heats by up to 0.2 eV in our tests. The Ba has next to no moment.", "The remaining notes are on the crystal's structure and ground state.", "The ground state leaves out spin–orbit coupling, which is strong on Ru, and can change or remove the moments, and with them the order and any gap."]}, "run_times": {"this_property": ["Choice of a supercell: 2 s on 16 vCPUs (AMD EPYC).", "r²SCAN single point, 4 runs (spin-polarised): from 39 s (6 atoms, 2,520 k-points) to 7.2 min (72 atoms, 210 k-points) on 16 vCPUs, summing to 9.7 min.", "r²SCAN relaxation in a fixed cell, 2 runs (72 atoms, 3×3×3 k-mesh, spin-polarised): 99 s (5 steps) and 2.6 min (10 steps) on 16 vCPUs (AMD EPYC).", "Together these used 3.7 vCPU-hours.", "Its runs, timed or not, include those on the perfect crystal, but not any shared ones behind its elements' energies and its competing phases."]}}